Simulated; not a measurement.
{"formula": "Rb4La3CeSe8", "space_group": "R-3m", "property": "phonon spectrum", "method": {"name": "harmonic phonons by finite displacements in r²SCAN+rVV10", "program": "The DFT code for the forces and phonopy 4.13 for the interpolation, with our own scripts for the force constants and sums", "known_error": "In our tests of r²SCAN on magnetic insulators, mostly with a U, the highest optical frequency at Γ, without any longitudinal shift, was typically 1% from the measured one and at worst 35% (17 crystals), and the entropy, which lacks the spins' part, up to 22% too low (4)."}, "notes": ["The force constants are from frozen waves at 4 distinct wavevectors, on a superlattice that is at least 17 Å across.", "The LO–TO splitting is from Born charges and ε∞ found by perturbation theory with PBEsol+U, on the crystal as relaxed in PBEsol+U, with a U of 4 eV on Ce, so the longitudinal modes and the highest frequency are less sure than the rest.", "The optical frequencies at Γ are without the shift of the longitudinal modes.", "The sums over the modes are given whether or not the crystal survives to each temperature, and leave out anharmonicity, thermal expansion and the spins' part.", "An instability between the calculated wavevectors could be missed, as could a weak one to a uniform strain.", "The Debye temperature is that of a Debye spectrum with the same mean frequency, and can lie far from the usual one, which rests on the sound waves.", "The dispersion's lines are in the reciprocal axes of the conventional cell, and run from Γ up to the wave that doubles the primitive cell. A point with * is interpolated, which is least sure for the lowest branches, and can make a real mode imaginary. At ζ = 0 the longitudinal modes have their shift for that direction.", "Wavevectors q are in the reciprocal axes of the conventional cell.", "The remaining notes are on the crystal's structure and ground state.", "r²SCAN leaves the 4f electron of trivalent Ce at the Fermi level, which can make an insulator a metal. A partly filled 4f shell has several states in r²SCAN, and a calculation can end in one that is up to 0.1 eV per atom above the lowest.", "r²SCAN+rVV10 can choose the wrong magnetic order, or give one to a crystal that really has none."], "caution": "The crystal's structure or ground state is in some doubt; see the notes after the results.", "values": {"has_imaginary_modes": false, "highest_frequency_cm-1": 193, "optical_frequencies_at_gamma_cm-1": [54, 54, 55, 56, 56, 56, 71, 71, 78, 78, 78, 83, 84, 84, 86, 86, 86, 107, 115, 115, 115, 115, 115, 117, 119, 119, 121, 121, 122, 124, 124, 126, 126, 127, 132, 134, 134, 149, 153, 154, 154, 166, 166, 168, 169], "highest_longitudinal_frequency_at_gamma_cm-1": 193, "frequencies_at_zone_boundary_cm-1": {"q = (0, 0, 3/2)": [35, 35, 57, 59, 59, 63, 63, 64, 70, 70, 71, 71, 72, 72, 83, 83, 83, 85, 86, 86, 93, 107, 107, 107, 118, 118, 120, 121, 121, 123, 123, 125, 125, 125, 125, 125, 126, 131, 132, 132, 152, 154, 154, 162, 166, 166, 168, 192], "q = (0, 1/2, 1)": [36, 36, 42, 42, 58, 58, 67, 67, 72, 74, 74, 74, 75, 75, 79, 80, 86, 87, 95, 96, 102, 103, 107, 108, 115, 118, 118, 118, 121, 123, 126, 127, 127, 127, 130, 131, 140, 140, 142, 143, 144, 144, 156, 156, 164, 165, 174, 175], "q = (1/2, 0, 1/2)": [49, 50, 53, 53, 58, 59, 63, 64, 69, 70, 73, 73, 80, 80, 80, 81, 84, 85, 87, 88, 93, 94, 105, 105, 118, 120, 121, 121, 122, 123, 125, 126, 127, 127, 128, 129, 140, 140, 144, 145, 145, 145, 150, 150, 161, 162, 188, 189]}, "dispersion_cm-1": {"(ζ, 0, 0)": {"ζ = 0": [0, 0, 0, 54, 54, 55, 56, 56, 57, 71, 71, 78, 78, 78, 83, 84, 84, 85, 85, 86, 107, 115, 115, 115, 115, 115, 117, 119, 119, 121, 121, 122, 124, 126, 126, 127, 132, 134, 134, 149, 153, 154, 154, 166, 166, 168, 169, 193], "ζ = 3/4*": [35, 41, 54, 56, 57, 60, 61, 63, 66, 66, 69, 70, 79, 79, 79, 83, 84, 87, 90, 90, 97, 103, 108, 108, 117, 118, 120, 120, 122, 122, 122, 124, 126, 128, 130, 131, 133, 135, 136, 140, 146, 150, 150, 163, 164, 165, 178, 185], "ζ = 3/2": [36, 36, 42, 42, 58, 58, 67, 67, 72, 74, 74, 74, 75, 75, 79, 80, 86, 87, 95, 96, 102, 103, 107, 108, 115, 118, 118, 118, 121, 123, 126, 127, 127, 127, 130, 131, 140, 140, 142, 143, 144, 144, 156, 156, 164, 165, 174, 175]}, "(ζ, ζ, 0)": {"ζ = 0": [0, 0, 0, 54, 54, 55, 56, 56, 57, 71, 71, 78, 78, 78, 83, 84, 84, 85, 85, 86, 107, 115, 115, 115, 115, 115, 117, 119, 119, 121, 121, 122, 124, 126, 126, 127, 132, 134, 134, 149, 153, 154, 154, 166, 166, 168, 169, 193], "ζ = 1/3*": [42, 45, 45, 58, 58, 60, 67, 67, 69, 72, 73, 73, 74, 75, 75, 83, 86, 86, 87, 94, 100, 101, 106, 106, 118, 118, 120, 121, 121, 122, 122, 123, 128, 130, 130, 131, 139, 140, 143, 147, 148, 148, 151, 152, 152, 175, 175, 182], "ζ = 1/2": [36, 36, 42, 42, 58, 58, 67, 67, 72, 74, 74, 74, 75, 75, 79, 80, 86, 87, 95, 96, 102, 103, 107, 108, 115, 118, 118, 118, 121, 123, 126, 127, 127, 127, 130, 131, 140, 140, 142, 143, 144, 144, 156, 156, 164, 165, 174, 175]}, "(0, 0, ζ)": {"ζ = 0": [0, 0, 0, 54, 54, 55, 56, 56, 57, 71, 71, 78, 78, 78, 83, 84, 84, 85, 85, 86, 115, 115, 115, 115, 115, 117, 119, 119, 121, 121, 122, 124, 124, 124, 126, 126, 127, 132, 134, 134, 149, 153, 154, 154, 166, 166, 168, 191], "ζ = 3/4*": [23, 23, 36, 59, 59, 59, 61, 61, 62, 66, 66, 75, 76, 76, 84, 85, 85, 85, 85, 85, 109, 111, 111, 111, 117, 117, 119, 120, 120, 123, 123, 124, 124, 124, 125, 125, 126, 132, 133, 133, 152, 154, 154, 157, 166, 166, 168, 191], "ζ = 3/2": [35, 35, 57, 59, 59, 63, 63, 64, 70, 70, 71, 71, 72, 72, 83, 83, 83, 85, 86, 86, 93, 107, 107, 107, 118, 118, 120, 121, 121, 123, 123, 125, 125, 125, 125, 125, 126, 131, 132, 132, 152, 154, 154, 162, 166, 166, 168, 192]}}, "density_of_states": {"bin_width_cm-1": 10, "percent_of_modes": [0, 0, 1, 2, 3, 6, 8, 11, 8, 4, 6, 8, 15, 8, 9, 4, 3, 3, 2, 0]}, "mean_frequency_cm-1": 107, "mean_frequency_by_element_cm-1": {"Rb": 79, "La": 109, "Ce": 108, "Se": 120}, "debye_temperature_of_the_mean_frequency_K": 204, "widest_gap_cm-1": 0, "zero_point_energy_meV_per_atom": 19.8, "vibrational_free_energy_meV_per_atom": {"50 K": 19, "100 K": 12, "200 K": -16, "298 K": -56, "600 K": -223, "1000 K": -504}, "vibrational_entropy_J_per_K_mol_atoms": {"50 K": 7.0, "100 K": 18.7, "200 K": 34.1, "298 K": 43.7, "600 K": 60.9, "1000 K": 73.6}, "isochoric_heat_capacity_J_per_K_mol_atoms": {"50 K": 12.5, "100 K": 20.3, "200 K": 23.6, "298 K": 24.3, "600 K": 24.8, "1000 K": 24.9}, "isochoric_specific_heat_at_298_K_J_per_g_K": 0.254, "mean_on_site_force_constant_N_per_m": {"Rb": 33, "La": 113, "Ce": 112, "Se": 72}, "rms_displacement_along_one_axis_at_298_K_Å": {"Rb": 0.133, "La": 0.097, "Ce": 0.096, "Se": 0.105}, "rms_displacement_along_one_axis_at_0_K_Å": {"Rb": 0.052, "La": 0.037, "Ce": 0.037, "Se": 0.045}, "rms_displacement_by_axis_at_298_K_Å": {"Rb": {"c": 0.119, "perpendicular to c": 0.14}, "La": {"c": 0.109, "perpendicular to c": 0.09}, "Ce": {"c": 0.108, "perpendicular to c": 0.09}, "Se": {"c": 0.107, "perpendicular to c": 0.104}}}, "structure": {"cell": {"a": 8.858, "c": 23.635}, "sites": [["Rb", "3a", 0, 0, 0], ["Rb", "9e", 0.5, 0, 0], ["La", "9d", 0.5, 0, 0.5], ["Ce", "3b", 0, 0, 0.5], ["Se", "6c", 0, 0, 0.2351], ["Se", "18h", 0.1655, 0.8345, 0.5681]], "relaxed_in": "r²SCAN+rVV10", "starting_structure": "a calculated one from the Alexandria database"}, "ground_state": {"method": "r²SCAN+rVV10", "program": "dft", "energy_above_hull_meV_per_atom": 0, "magnetic_order": "ferromagnetic", "kind_of_order_is_decided_in_this_method": false}, "notes_on_the_results": {"notes": ["The zone's boundary is listed only where a wave doubles the cell. The softest mode there has 46% of its kinetic energy on Se, 40% on La and 14% on Ce, and moves the atoms mostly perpendicular to c.", "The spectrum has no gap wider than 6 cm⁻¹.", "The forces are those of its calculated ferromagnetic order at 0 K.", "The remaining notes are on the crystal's structure and ground state.", "The magnetic order is undecided, since the lowest states are too close to rank with confidence. The spins lie 8.9 Å or more apart and hardly couple, so they would be paramagnetic at all but the lowest temperatures.", "Beside the open 4f shell of trivalent Ce, the gap in r²SCAN+rVV10 usually opens at the 4f levels, and one of this size was typically a third of HSE06's in our tests."]}, "run_times": {"this_property": ["r²SCAN+rVV10 single point, 55 runs (spin-polarised): from 2.4 min (16 atoms, 4×4×4 k-mesh) to 41 min (32 atoms, 32 k-points) on 16 vCPUs, summing to 16 h.", "PBEsol+U single point, 5 runs (16 atoms, spin-polarised): from 19 s (16 k-points, light settings) to 65 s (108 k-points) on 4 vCPUs (Intel Xeon), summing to 2.9 min.", "PBEsol+U search for the lowest filling of the orbitals, 2 runs (16 atoms, 9 k-points, spin-polarised, light settings): 19 to 85 s each on 4 vCPUs (Intel Xeon).", "PBEsol+U relaxation (16 atoms, 25 k-points, spin-polarised, 5 steps): 73 s on 16 vCPUs (Intel Xeon).", "PBEsol+U single point with band energies, 2 runs (16 atoms, 108 k-points, spin-polarised): 27 s (bands at 3 k-points) and 40 s (bands at 28 k-points) on 16 vCPUs (Intel Xeon).", "PBEsol+U DFPT permittivity and Born charges with their ground state (16 atoms, 3×3×3 k-mesh, 6×6×6 k-mesh for the field's response in a reduced basis, spin-polarised): 5.3 min on 32 vCPUs (Intel Xeon).", "phonopy, phonon spectrum and thermal properties from given force constants (16 atoms): 7 s on 4 vCPUs (Intel Xeon).", "phonopy, phonon density of states from given force constants (16 atoms): 3 s on 4 vCPUs (Intel Xeon).", "phonopy, phonon dispersion from given force constants (16 atoms): 2 s on 4 vCPUs (Intel Xeon).", "Together these used 258 vCPU-hours."]}}